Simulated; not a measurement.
{"material": "amorphous SiO₂/largely crystalline HfO₂ with an oxide layer of 75% Tm and 25% In", "family": "dipole layers between amorphous silica and largely crystalline hafnia", "design": {"dopant": "Tm", "codopant": "In", "share": 25}, "added_cations_1e14_per_cm2": {"In": 1.81, "Tm": 5.44}, "method": "Learned potentials made this structure. NEP89 quenched the two films, and PET-MAD relaxed them, and then, with every mass set to 25 u, melted the middle of the stack at 5000 K, held it at 3200 K for 4.5 ps, cooled it to 1400 K in 9 ps and then to 100 K, and relaxed it. r²SCAN in our DFT code at 500 eV (PAW, Γ point, dipole correction) then relaxed it for up to 12 steps, towards 0.12 eV/Å. Atoms tagged 0 stayed where the potentials put them, and those tagged 2 moved as one body. The undoped stacks' and crystalline oxides' values were calculated beforehand in our DFT code, with the same PAW files. A threshold shift is the vacuum step of a blank, which is the same stack with a layer of HfO₂, less this stack's. The learned potential is poor for open 4f shells, so it melted Lu in place of Tm, and only the DFT relaxation tells the two apart. There Tm is trivalent, with its 4f electrons held in the core, so their levels are left out of the gap.", "check_against_measurements": "This method missed its check: for six elements, differences between mean shifts were 0.32 V off, where 0.25 was allowed and predicting no change gives 0.44. That supports a large change's direction, and not its size. The other quantities are unchecked. No measured shift was compared for In. No measured shift was compared for Tm.", "limits": "There is no silicon channel, gate metal or fixed charge, and the layer was put at the interface by hand. The potentials have no explicit long-range electrostatics. PET-MAD's energies favour large dipoles more than r²SCAN's do, so it probably exaggerates differences between layers. The slab's free faces can set its gap. The melt's height is fixed by an assumed volume for each oxide, which the added thickness mostly repeats.", "note": "This is one small glass. Its step scatters from glass to glass by 0.6 to 1.2 V, depending on the layer, so only the mean of many is a prediction. A state's shares are as our DFT code divides it among the atoms, and another division would give other shares.", "caution": "Some of these results are doubtful; see the notes after them.", "zero_of_the_shifts": "The blank only adds HfO₂ to HfO₂, which should shift nothing, yet its vacuum step lies 0.26 ± 0.05 V from that of the stack with no layer, for an unknown cause. So the zero of these shifts is unsure by about that much, and those from the blank were mostly more negative than the measured ones. This layer's mean shift is negative from the blank and positive from the stack with no layer, so the calculation doesn't show which way it moves a threshold.", "threshold_shift_of_all_cells_V": {"mean": -0.171, "standard_error": 0.075, "cells": 128, "mean_from_the_stack_with_no_layer": 0.094}, "r2SCAN": {"vacuum_step_hafnia_less_silica_eV": -0.566, "slab_gap_eV": 3.759, "highest_filled_state_shares": {"O": 0.96, "Si": 0.0, "Hf": 0.04, "Tm": 0.0, "In": 0.0}, "lowest_empty_state_shares": {"O": 0.59, "Si": 0.06, "Hf": 0.09, "Tm": 0.03, "In": 0.23}, "threshold_shift_V": -0.319, "largest_force_left_eV_per_angstrom": 0.053, "dopants": {"In": {"effective_coordination_number": 4.49, "oxygen_bond_angstrom": 2.079, "share_of_its_oxygens_on_Si": 0.44, "share_of_its_oxygens_on_Hf": 0.56}, "Tm": {"effective_coordination_number": 5.2, "oxygen_bond_angstrom": 2.209, "share_of_its_oxygens_on_Si": 0.19, "share_of_its_oxygens_on_Hf": 0.85}}, "Si_O_Si_bridges": 44, "oxygens_on_one_Si": 8, "O_O_bonds": 0}, "structure_from_the_learned_potentials": {"cell_angstrom": [10.5, 10.5, 29.0], "elements": "O Si O O O O Si O O O Si O O Si O O Si Si Si O O Si O O O Si Si O Si O O O Si O O Si Si O O Si O Si O Si O O O O Si Si O O Si O O Si O O Si O O O O O O O Si O O O Si O O O Hf O O O O O Hf O O Hf O O Hf O O O Hf O O O Hf O O O Hf O Hf O O O O O O O O O O O Hf O O Hf Hf Hf O O Hf O O Hf Hf Hf Hf Hf Hf Hf O O O Hf Hf Hf O O O O O O Hf O Tm O Tm O O O Tm Tm In O O Tm O In O O O Tm O O", "tags": "01001000101100110111010010110011010010011000100000010010000101110110111111221222111211221221211221211122211212222211212222212122211111112111121211111111111111111111", "positions_angstrom": [[7.891, 5.193, 6.44], [9.433, 1.906, 10.682], [6.822, 0.282, 8.17], [1.609, 0.13, 8.121], [5.371, 2.685, 14.377], [0.536, 1.276, 5.999], [8.693, 3.921, 7.104], [8.406, 7.182, 8.142], [3.219, 9.714, 11.813], [0.491, 7.145, 8.034], [8.815, 4.654, 10.2], [7.932, 1.845, 9.968], [2.058, 3.404, 5.49], [9.74, 7.282, 9.08], [9.728, 6.087, 10.26], [7.1, 8.917, 10.062], [4.563, 2.6, 8.379], [2.654, 8.152, 11.806], [2.659, 3.442, 10.49], [7.349, 4.923, 10.694], [5.439, 8.671, 7.873], [10.086, 7.462, 11.574], [3.94, 5.146, 5.352], [1.858, 6.798, 5.761], [2.449, 4.864, 9.653], [4.308, 0.776, 6.05], [5.83, 5.23, 11.212], [1.019, 8.224, 11.962], [6.03, 9.64, 9.024], [7.02, 7.79, 5.967], [5.812, 9.161, 12.253], [4.921, 1.229, 12.242], [7.302, 1.797, 8.436], [9.921, 8.418, 10.171], [4.41, 7.724, 5.606], [0.564, 7.515, 6.437], [7.403, 9.011, 11.673], [9.622, 7.086, 5.81], [4.414, 2.258, 5.301], [5.665, 2.6, 12.788], [8.156, 10.24, 12.303], [1.221, 1.483, 8.923], [6.127, 2.892, 8.477], [3.434, 6.524, 6.088], [4.05, 2.839, 9.877], [3.928, 3.719, 7.424], [5.436, 10.142, 5.693], [4.317, 1.161, 7.642], [8.194, 6.815, 6.561], [3.628, 3.622, 5.835], [8.135, 2.38, 7.152], [3.264, 7.688, 13.252], [0.884, 2.815, 6.419], [3.536, 6.479, 7.697], [10.173, 1.341, 9.326], [1.424, 10.497, 6.499], [8.848, 4.271, 8.665], [2.868, 0.084, 5.762], [5.616, 8.594, 6.257], [9.669, 3.56, 11.004], [0.703, 9.109, 6.18], [6.002, 6.41, 12.252], [2.266, 3.841, 12.007], [4.934, 10.303, 9.995], [10.112, 3.799, 6.331], [1.837, 2.037, 10.297], [3.477, 6.111, 9.344], [1.507, 2.741, 7.936], [4.948, 5.662, 9.89], [8.511, 7.772, 12.157], [4.738, 10.271, 11.603], [3.021, 7.343, 10.405], [3.255, 3.75, 16.875], [5.118, 9.025, 18.358], [9.914, 0.61, 22.169], [8.166, 9.994, 21.882], [10.134, 0.231, 20.088], [6.414, 9.672, 23.694], [8.165, 7.27, 21.69], [8.162, 2.021, 21.683], [6.51, 5.287, 16.797], [2.492, 0.409, 20.006], [7.262, 8.167, 14.811], [4.663, 8.525, 23.271], [9.87, 5.668, 20.08], [1.246, 10.002, 17.97], [1.162, 8.526, 23.275], [1.162, 4.748, 21.885], [3.036, 5.908, 20.102], [4.663, 9.995, 21.88], [8.163, 3.272, 23.269], [3.379, 0.335, 16.34], [8.164, 4.746, 21.882], [8.824, 9.673, 16.826], [6.568, 9.028, 16.535], [2.914, 1.979, 23.638], [2.918, 7.23, 23.647], [10.081, 7.993, 18.807], [6.413, 5.859, 22.174], [10.09, 2.353, 17.674], [0.048, 8.557, 16.705], [9.846, 6.847, 15.996], [4.661, 4.747, 21.883], [6.41, 7.231, 23.642], [6.412, 1.98, 23.636], [2.025, 3.505, 19.437], [7.938, 3.184, 16.361], [4.659, 7.272, 21.687], [1.178, 5.4, 17.582], [4.661, 2.021, 21.683], [9.91, 1.978, 23.641], [1.163, 9.996, 21.882], [2.913, 0.61, 22.168], [1.16, 7.274, 21.692], [4.884, 8.864, 15.447], [0.948, 9.162, 19.83], [8.165, 8.524, 23.273], [8.592, 1.262, 16.765], [2.912, 9.672, 23.695], [1.16, 2.023, 21.685], [4.662, 3.272, 23.268], [9.915, 9.671, 23.698], [9.91, 7.229, 23.651], [1.249, 5.299, 19.516], [9.913, 5.862, 22.176], [4.003, 3.679, 18.65], [1.161, 3.274, 23.271], [6.415, 0.608, 22.167], [2.912, 5.862, 22.175], [0.96, 4.652, 13.268], [4.867, 5.942, 15.573], [5.759, 3.639, 17.632], [4.185, 1.686, 18.467], [2.974, 5.785, 16.334], [4.592, 7.308, 19.462], [8.284, 6.739, 19.22], [6.412, 4.42, 23.696], [6.429, 6.38, 20.02], [9.058, 1.323, 14.89], [6.598, 0.606, 16.718], [4.436, 5.879, 18.062], [9.912, 4.419, 23.699], [3.447, 10.254, 18.29], [2.911, 4.42, 23.698], [0.885, 1.704, 19.275], [7.276, 2.573, 12.593], [8.691, 6.741, 14.274], [2.166, 7.75, 16.374], [7.041, 7.302, 17.565], [10.153, 1.375, 12.006], [2.8, 9.206, 15.022], [9.844, 4.415, 16.714], [9.802, 0.042, 13.484], [2.836, 8.43, 19.418], [0.522, 9.478, 14.837], [4.898, 1.969, 16.296], [8.308, 5.214, 17.984], [8.068, 3.209, 14.295], [5.177, 3.926, 11.951], [2.091, 5.247, 14.656], [10.003, 4.086, 14.498], [5.339, 7.313, 13.983], [10.318, 6.216, 12.694], [7.423, 5.268, 14.967]]}, "structure_after_r2SCAN": {"cell_angstrom": [10.5, 10.5, 29.0], "elements": "O Si O O O O Si O O O Si O O Si O O Si Si Si O O Si O O O Si Si O Si O O O Si O O Si Si O O Si O Si O Si O O O O Si Si O O Si O O Si O O Si O O O O O O O Si O O O Si O O O Hf O O O O O Hf O O Hf O O Hf O O O Hf O O O Hf O O O Hf O Hf O O O O O O O O O O O Hf O O Hf Hf Hf O O Hf O O Hf Hf Hf Hf Hf Hf Hf O O O Hf Hf Hf O O O O O O Hf O Tm O Tm O O O Tm Tm In O O Tm O In O O O Tm O O", "tags": "01001000101100110111010010110011010010011000100000010010000101110110111111221222111211221221211221211122211212222211212222212122211111112111121211111111111111111111", "positions_angstrom": [[7.891, 5.193, 6.44], [9.396, 1.911, 10.686], [6.822, 0.282, 8.17], [1.609, 0.13, 8.121], [5.053, 2.588, 14.262], [0.536, 1.276, 5.999], [8.693, 3.921, 7.104], [8.406, 7.182, 8.142], [3.045, 9.627, 11.712], [0.491, 7.145, 8.034], [8.73, 4.659, 10.184], [7.923, 1.857, 9.956], [2.058, 3.404, 5.49], [9.74, 7.282, 9.08], [9.624, 6.088, 10.236], [7.038, 8.877, 10.057], [4.563, 2.6, 8.379], [2.477, 8.08, 11.698], [2.616, 3.439, 10.482], [7.228, 4.815, 10.612], [5.439, 8.671, 7.873], [9.934, 7.488, 11.594], [3.94, 5.146, 5.352], [1.858, 6.798, 5.761], [2.432, 4.833, 9.599], [4.308, 0.776, 6.05], [5.766, 5.224, 11.219], [0.871, 8.194, 11.994], [6.03, 9.64, 9.024], [7.02, 7.79, 5.967], [5.612, 9.118, 12.182], [4.583, 1.211, 12.114], [7.302, 1.797, 8.436], [9.858, 8.422, 10.165], [4.41, 7.724, 5.606], [0.564, 7.515, 6.437], [7.218, 9.029, 11.679], [9.622, 7.086, 5.81], [4.414, 2.258, 5.301], [5.335, 2.564, 12.661], [7.883, 10.342, 12.228], [1.221, 1.483, 8.923], [6.127, 2.892, 8.477], [3.434, 6.524, 6.088], [4.031, 2.859, 9.863], [3.928, 3.719, 7.424], [5.436, 10.142, 5.693], [4.317, 1.161, 7.642], [8.194, 6.815, 6.561], [3.628, 3.622, 5.835], [8.135, 2.38, 7.152], [3.078, 7.492, 13.078], [0.884, 2.815, 6.419], [3.536, 6.479, 7.697], [10.171, 1.38, 9.341], [1.424, 10.497, 6.499], [8.848, 4.271, 8.665], [2.868, 0.084, 5.762], [5.616, 8.594, 6.257], [9.6, 3.591, 11.042], [0.703, 9.109, 6.18], [6.161, 6.317, 12.314], [2.031, 3.856, 11.929], [4.869, 10.284, 9.936], [10.112, 3.799, 6.331], [1.872, 1.981, 10.29], [3.411, 6.112, 9.32], [1.507, 2.741, 7.936], [4.88, 5.788, 9.959], [8.396, 7.881, 12.163], [4.547, 10.219, 11.522], [2.808, 7.341, 10.274], [2.698, 3.522, 16.729], [4.519, 8.855, 18.233], [9.242, 0.443, 21.953], [7.495, 9.826, 21.666], [9.491, 0.066, 19.86], [5.743, 9.504, 23.477], [7.494, 7.103, 21.474], [7.49, 1.853, 21.466], [5.896, 5.123, 16.76], [1.875, 0.224, 19.827], [6.896, 8.021, 14.676], [3.992, 8.357, 23.055], [9.233, 5.511, 19.887], [0.68, 9.819, 17.773], [0.491, 8.359, 23.058], [0.491, 4.58, 21.668], [2.371, 5.766, 19.893], [3.992, 9.828, 21.663], [7.491, 3.104, 23.052], [2.902, 0.121, 16.15], [7.493, 4.578, 21.666], [8.345, 9.554, 16.638], [6.157, 8.893, 16.352], [2.243, 1.812, 23.422], [2.247, 7.063, 23.431], [9.497, 7.821, 18.614], [5.742, 5.692, 21.957], [9.564, 2.293, 17.536], [-0.46, 8.391, 16.526], [9.322, 6.675, 15.833], [3.99, 4.579, 21.667], [5.739, 7.064, 23.425], [5.741, 1.812, 23.42], [1.458, 3.337, 19.288], [7.378, 3.036, 16.301], [3.988, 7.104, 21.471], [0.61, 5.218, 17.417], [3.99, 1.853, 21.466], [9.238, 1.811, 23.425], [0.491, 9.828, 21.665], [2.242, 0.443, 21.951], [0.489, 7.106, 21.476], [4.478, 8.649, 15.294], [0.34, 8.987, 19.641], [7.493, 8.356, 23.057], [8.097, 1.148, 16.688], [2.241, 9.505, 23.478], [0.488, 1.856, 21.468], [3.99, 3.104, 23.052], [9.244, 9.503, 23.481], [9.239, 7.061, 23.434], [0.617, 5.109, 19.342], [9.241, 5.694, 21.96], [3.412, 3.472, 18.525], [0.49, 3.106, 23.054], [5.744, 0.441, 21.95], [2.241, 5.694, 21.959], [0.448, 4.418, 13.053], [4.278, 5.71, 15.446], [5.182, 3.434, 17.535], [3.608, 1.483, 18.312], [2.396, 5.545, 16.18], [3.958, 7.142, 19.275], [7.664, 6.614, 19.079], [5.741, 4.252, 23.48], [5.781, 6.183, 19.818], [8.637, 1.29, 14.832], [6.105, 0.462, 16.588], [3.854, 5.66, 17.909], [9.241, 4.251, 23.482], [2.871, 10.067, 18.115], [2.24, 4.252, 23.482], [0.306, 1.543, 19.11], [6.931, 2.528, 12.438], [8.226, 6.481, 14.052], [1.678, 7.545, 16.179], [6.472, 7.202, 17.446], [10.044, 1.385, 12.046], [2.388, 8.98, 14.84], [9.242, 4.364, 16.53], [9.47, 0.026, 13.478], [2.212, 8.262, 19.23], [0.104, 9.335, 14.724], [4.403, 1.789, 16.176], [7.706, 5.09, 17.847], [7.472, 3.096, 14.266], [4.922, 4.003, 11.933], [1.49, 4.939, 14.536], [9.329, 4.14, 14.26], [5.021, 7.034, 13.963], [10.072, 6.174, 12.624], [6.821, 5.184, 14.952]]}, "notes_on_the_results": {"known_limit": "Where our DFT code holds a lanthanide's 4f shell in the core, it uses pslibrary's PAW files with an added f projector. That projector was set by agreement with VASP, so a repeat in VASP isn't wholly independent. "}, "run_times": ["melt and quench of 2 cells with the learned potential PET-MAD, 64 runs (164 atoms): 2,062 to 6,628 s each on 4 vCPUs (AMD EPYC, Intel Xeon).", "r²SCAN relaxation in our DFT code, 128 runs (164 atoms): 166 to 1,168 s each on 16 vCPUs (AMD EPYC, Intel Xeon).", "HSE06 single point in our DFT code, 4 runs (164 atoms): 522 to 1,091 s each on 16 vCPUs (AMD EPYC, Intel Xeon)."]}